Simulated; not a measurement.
{"formula": "CaAl2O4", "space_group": "P2_1/c", "property": "point defect", "of": {"defect": "interstitial O"}, "method": {"name": "r²SCAN supercell at one k-point, searched from several starting structures in PBEsol, corrected for its size, and set against HSE06's band edges", "program": "VASP 6.6.1, with our DFT code for the band edges and the permittivity, and pydefect 0.10.1 for the correction", "known_error": "This sort of defect wasn't checked systematically, but donors' levels deeper than 0.1 eV were 0.4 eV from measured ones on average, and anion vacancies' 0.6 eV; formation energies were 0.5 eV off for Schottky and Frenkel pairs, nearly all in halides, and a like calculation of neutral oxygen vacancies was 0.8 eV off."}, "notes": ["Charges from +2 to −2 were calculated, in a supercell of 112 atoms whose images lie 11.7 Å apart. There, at one mean-value k-point, away from Γ, VASP relaxed 16 defect structures with PBEsol, and then, with r²SCAN, the best at each charge that the defect held. A relaxation stops, often at its first step in the second functional, once it is predicted to gain under 4 meV more in the first or 8 meV in the second, and that gain is counted. One that runs out of steps may have up to 50 meV left. The size correction (after Kumagai and Oba) uses a static permittivity of 7.9 to 11.0 by axis.", "Each charge's spin was chosen in PBEsol, at a k-point that splits degenerate levels, so a higher one may be the true one. Only its likeliest places were calculated, so a lower one may have been missed. Only the nearest neighbours are listed, so longer bonds may be left out.", "The remaining notes are on the crystal's structure and ground state.", "The measured crystal that matches it was made under high pressure, and may be only metastable at normal pressure.", "A real form can lie above another if it is made at high pressure or temperature. DFT can also misrank two forms, as r²SCAN puts rutile above anatase, and hcp Co above bcc.", "The gap in r²SCAN is typically 20 to 30% too narrow, by our tests."], "caution": "Some of these results are doubtful; see the notes after them.", "structure": {"cell": {"a": 7.937, "b": 8.604, "c": 10.274, "beta": 94.99}, "sites": [["Ca", "4e", 0.0008, 0.2141, 0.128], ["Ca", "4e", 0.4653, 0.2413, 0.1461], ["Al", "4e", 0.1787, 0.5559, 0.1388], ["Al", "4e", 0.2255, 0.0591, 0.3682], ["Al", "4e", 0.2934, 0.6081, 0.6162], ["Al", "4e", 0.304, 0.0976, 0.8901], ["O", "4e", 0.0212, 0.5156, 0.8301], ["O", "4e", 0.151, 0.7424, 0.0726], ["O", "4e", 0.2147, 0.0654, 0.0393], ["O", "4e", 0.23, 0.2442, 0.2921], ["O", "4e", 0.2712, 0.0777, 0.5376], ["O", "4e", 0.2844, 0.5752, 0.2974], ["O", "4e", 0.3495, 0.5665, 0.7824], ["O", "4e", 0.4886, 0.6578, 0.5612]], "relaxed_in": "r²SCAN", "starting_structure": "a measured one from the Crystallography Open Database"}, "values": {"stable_charges": null, "transition_levels": null, "formation_energy_with_fermi_level_at_valence_band_top_eV": null, "formation_energy_with_fermi_level_in_mid_gap_eV": null}, "ground_state": {"method": "r²SCAN", "program": "our DFT code", "energy_above_hull_meV_per_atom": 10, "magnetic_order": "none"}, "notes_on_the_results": {"notes": ["The band edges are HSE06's, by our DFT code, 6.3 eV apart. Aligned by the mean electrostatic potential, HSE06's valence-band top lies 0.82 eV below r²SCAN's, and its conduction-band bottom 0.19 eV above r²SCAN's, whose gap is 5.26 eV with the supercell's settings. Unless it is said below, a deep level stays put while those edges move, so its depth changes by that edge's shift.", "The defect's levels aren't settled, since at a charge of +2 a run didn't finish or didn't settle.", "The study goes on without counting those runs of the defect, so none of the numbers below is settled. As the Fermi level rises through the gap, the defect's charge goes from +1 to 0, then −1, then −2. (+1/0) lies 1.13 eV above the valence-band top and 5.13 eV below the conduction-band bottom. (0/−1) lies 2.82 eV above the valence-band top and 3.44 eV below the conduction-band bottom. (−1/−2) lies 3.26 eV above the valence-band top and 3.00 eV below the conduction-band bottom.", "At a charge of −2, it has 2 Al at 1.89 to 1.92 Å and 2 Ca at 2.47 to 2.66 Å, and one O atom has moved 0.7 Å away from it. At a charge of −1, with one unpaired electron and 73% of the atoms' spin on one O, it has 2 Al at 2.07 to 2.11 Å, 2 O at 2.39 to 2.44 Å and 1 Ca at 2.48 Å. At a charge of 0, it has 1 O at 1.53 Å. At a charge of +1, with one unpaired electron and 62% of the atoms' spin on one O, it has 1 O at 1.47 Å.", "Formation energy, not settled: 2.31 eV with the Fermi level in mid-gap (1.49 eV at the valence-band top and −3.82 eV at the conduction-band bottom), under the conditions of growth that favour the defect most, with a chemical potential, counted from the element at 0 K, of −1.10 eV for O, in equilibrium with O₂ gas at 1000 K and 1 bar. Under the conditions that favour it least, it costs 4.44 eV more. Where the energy is below zero, the defect would form until it had moved the Fermi level.", "At a charge of −2 the defect can capture a hole from the valence-band top, which frees 3.26 eV. Its luminescence isn't settled, since its levels aren't, so these numbers are only for information. The atoms then move, by 5.6 amu^½ Å in mass-weighted distance, and give 1.60 eV to phonons, so the emission peaks at 1.66 eV. Of that relaxation, 0.36 eV is the correction for the cell's size, mostly for the ions' polarisation beyond it. The motion and its forces are only those within the cell. By the forces that set off that motion, the phonons' mean energy is 41 meV, and so the Huang–Rhys factor is 39. That makes the band 0.61 eV wide at half its height in the cold, and 0.74 eV at 300 K. The two states' parabolas cross 0.43 eV up, which is the classical barrier to capture without light. Any error in HSE06's gap passes into these energies.", "At a charge of +2 at least one starting structure didn't settle, or rearranged the whole cell, and is left out.", "The remaining notes are on the crystal's structure and ground state.", "The crystal lies 10 meV per atom above another structure of this formula, one from the Materials Project in space group P2_1/m."]}, "run_times": {"this_property": ["Our DFT code, r²SCAN single point (56 atoms, 18 k-points): 10 s on 16 vCPUs (AMD EPYC).", "Our DFT code, HSE06 single point with band energies (56 atoms, 8 k-points, bands at 2 k-points): 3.9 min on 16 vCPUs (AMD EPYC).", "Our DFT code, r²SCAN single point with band energies (56 atoms, 36 k-points, bands at 4 k-points): 15 s on 16 vCPUs (AMD EPYC).", "Our DFT code, r²SCAN DFPT Γ-point phonons, permittivity and Born charges with their ground state (56 atoms, 18 k-points, further k-points of its own for the field's response): 2.3 min on 16 vCPUs (AMD EPYC).", "pydefect, finite-size charge corrections, 16 runs: 2 to 3 s each on 4 vCPUs, summing to 37 s.", "Its runs, timed or not, include those on the perfect crystal, and any on an element, but not those behind its hull of competing phases."]}}